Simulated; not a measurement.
{"formula": "(NH4)2ReI6", "space_group": "P4/mnc", "property": "orbital make-up of the electronic states", "method": {"name": "r²SCAN+rVV10, with Löwdin's projections of the states", "program": "our DFT code", "known_error": "In our tests on 61 crystals, our DFT code and VASP agreed within 0.05 eV on a centre and 1 point on a share nine times in ten, but another choice of orbitals often changes a share by 10 to 60% of itself, and typically moves a centre by 0.1 eV, or by 0.3 for an early metal's d and 0.7 for a metal's p."}, "notes": ["Our DFT code projects the states on free atoms' orbitals, made orthogonal by Löwdin's method, and our own script averages over energy, so counts and shares are approximate.", "A shell's centre is the mean energy of the middle 80% of its filled states, over all its element's atoms, and its marks are the means around their 10% and 90% points. Its count includes its share of the bonds, so a formally empty shell has one too.", "What a shell has below the lowest energy that is counted, as in the 2s bands of N, O and F, is left out, so its count can be short.", "Energies are from the valence-band top, and states are counted down to −12 eV. A shell may have gaps between its marks, so its centre is a mean and needn't be a level. Weight in a distant band can pull a mark far out, and the centre too.", "The shares of the highest filled and the lowest empty state are means over any states that are degenerate with them. Those within 0.3 eV can differ, since a flatter band nearby can outweigh that state.", "The rest of the states lies in shells that aren't named, such as most elements' outer s, or in no orbital, as between the atoms. Most metals' empty p shells aren't projected on, so their neighbours' counts and shares take in part of that weight.", "These states are calculated without spin–orbit coupling, which would split I 5p and Re 5d.", "The remaining notes are on the crystal's structure and ground state.", "Without a U, the gap in r²SCAN+rVV10 of a compound with moments on an open d shell can be several times too narrow.", "The magnetic orders were compared without spin–orbit coupling, which is strong on Re, and can change which is lowest.", "r²SCAN+rVV10 can choose the wrong magnetic order, or give one to a crystal that really has none."], "structure": {"cell": {"a": 7.749, "c": 11.781}, "sites": [["N", "4d", 0, 0.5, 0.25], ["H", "16i", 0.0013, 0.3922, 0.1994], ["Re", "2a", 0, 0, 0], ["I", "4e", 0, 0, 0.233], ["I", "8h", 0.197, 0.2925, 0]], "relaxed_in": "r²SCAN+rVV10", "starting_structure": "a measured one from the Crystallography Open Database"}, "values": {"filled_shells": {"N 2p": {"electrons_per_atom": 4.2, "centre_eV": -9.34, "lower_mark_eV": -9.4, "upper_mark_eV": -9.2}, "H 1s": {"electrons_per_atom": 0.5, "centre_eV": -9.33, "lower_mark_eV": -9.4, "upper_mark_eV": -8.0}, "Re 5d": {"electrons_per_atom": 5.6, "centre_eV": -2.69, "lower_mark_eV": -4.4, "upper_mark_eV": -0.4}, "I 5p": {"electrons_per_atom": 5.4, "centre_eV": -1.77, "lower_mark_eV": -3.6, "upper_mark_eV": -0.4}}, "shares_within_0.3_eV_of_the_valence_band_top_percent": {"I 5p": 79, "Re 5d": 19, "the rest": 1}, "shares_within_0.3_eV_of_the_conduction_band_bottom_percent": {"Re 5d": 77, "I 5p": 19, "H 1s": 1, "the rest": 3}, "shares_of_the_highest_filled_state_percent": {"I 5p": 59, "Re 5d": 39, "H 1s": 1, "the rest": 1}, "shares_of_the_lowest_empty_state_percent": {"Re 5d": 81, "I 5p": 14, "the rest": 4}}, "ground_state": {"method": "r²SCAN+rVV10", "program": "our DFT code", "energy_above_hull_meV_per_atom": 8, "magnetic_order": "antiferromagnetic"}, "run_times": {"this_property": ["Our DFT code, r²SCAN+rVV10 single point with density of states (34 atoms, 48 k-points, 245-point k-mesh for the density of states, spin-polarised): 2.6 min on 16 vCPUs (Intel Xeon)."]}}